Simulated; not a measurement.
{"formula": "Hf6MnSb2", "space_group": "P-62m", "property": "Mössbauer parameters", "of": {"nucleus": "121Sb"}, "method": {"name": "r²SCAN", "program": "dft", "known_error": "In our tests its isomer shifts missed 16 measured ones by 0.5 mm/s on average, and its quadrupole couplings missed 83 measured ones of various elements, three of them Sb's, by 10% in the median."}, "notes": ["The parameters are for atoms at rest. Velocities are for the γ ray of 37.13 keV. The coupling is eQVzz, for the ground level's tabulated quadrupole moment Q of −543 mb (Stone, IAEA, INDC(NDS)-0833, 2021).", "The hyperfine field rests on the calculated magnetic order, leaves out its orbital and dipolar parts, and isn't given as a value. At Sb in Pd₂MnSb it was 15% too large (Phys. Rev. C 13, OSTI 7362589).", "The isomer shift is against InSb, from the density at the nucleus by a straight line that is fitted to the measured shifts of 16 sites. In our tests that line put InSb itself at +0.47 mm/s, and not at zero. How well it ranks similar crystals hasn't been tested.", "Spin–orbit coupling is left out, which can move the gradients at and beside Hf and Sb. In our tests it moved some heavy elements' by next to nothing, and Bi's in Bi₂Se₃ by over half.", "The gradients are those of the magnetic state, whose order, uneven filling of the orbitals or slight distortion can give a site a gradient or an asymmetry that the structure's symmetry forbids.", "The remaining notes are on the crystal's structure and ground state.", "r²SCAN can give a metal moments that are too large, or that the real one lacks, and can choose the wrong order."], "values": {"sites": {"Sb": {"isomer_shift_mm_per_s": 2.38, "quadrupole_coupling_mm_per_s": 0.25, "Vzz_1e21_V_per_m2": -0.58, "asymmetry": 0.29, "Vzz_axis": "along c", "contact_hyperfine_field_T": null}}}, "structure": {"cell": {"a": 7.664, "c": 3.696}, "sites": [["Hf", "3f", 0.3961, 0, 0], ["Hf", "3g", 0.7583, 0, 0.5], ["Mn", "1a", 0, 0, 0], ["Sb", "2d", "1/3", "2/3", 0.5]], "relaxed_in": "r²SCAN", "starting_structure": "a calculated one from the Open Quantum Materials Database"}, "ground_state": {"method": "r²SCAN", "program": "dft", "energy_above_hull_meV_per_atom": 0, "magnetic_order": "antiferromagnetic"}, "notes_on_the_results": {"notes": ["At Sb the calculation gives a contact hyperfine field of size 2.4 T.", "By Löwdin's projections, Sb's valence shell holds 1.43 s and 3.72 p electrons, of which the p orbital along the axis of Vzz holds 1.23 electrons, and the two across it 1.25 each on average. These counts move charge from anions to cations, so they compare only between sites with like neighbours, and to about 0.03 electron. In our tests an imbalance of under 0.2 electron followed the gradient poorly. In a few test crystals an s electron was worth about −19 mm/s of shift, and a p electron +1."]}, "run_times": {"this_property": ["r²SCAN single point with electric field gradients, 2 runs (18 atoms, spin-polarised): 2.2 min (240 k-points) and 3.8 min (504 k-points) on 16 vCPUs (AMD EPYC).", "r²SCAN single point (18 atoms, 312 k-points, spin-polarised): 3.9 min on 16 vCPUs (AMD EPYC).", "Together these used 2.6 vCPU-hours."]}}